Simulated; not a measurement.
{"title": "On α-AlF₃(01-12) at its fivefold site, one Al atom takes 3 C₂H₅ in exchange for the surface's halide", "sort": "ligand exchange", "process": "A model of a step in thermal atomic layer etching. Materials and reagents are varied systematically, so this pair needn't be a known or workable etch.", "surface": "α-AlF₃(01-12) at its fivefold site. The reacting atom is one of the top Al atoms, chosen for its low coordination. It starts with 5 F as neighbours, of which no F is terminal.", "notation": "Each energy is that of its equation's right side less the left, so it's negative where energy is released. What isn't in square brackets is a gas.", "series": [{"series": "On fluorides and fluorinated surfaces, a metal atom takes 3 C₂H₅ in exchange for the surface's halide", "what_changes": "the surface", "here": "α-AlF₃(01-12) at its fivefold site"}, {"series": "On surfaces of AlF₃, a metal atom takes 3 C₂H₅ in exchange for the surface's halide", "what_changes": "the face or the site", "here": "α-AlF₃(01-12) at its fivefold site"}, {"series": "On the fivefold site of the (01-12) face of a trifluoride of corner-sharing octahedra, a metal atom takes 3 C₂H₅ in exchange for the surface's halide", "what_changes": "the compound", "here": "AlF₃"}, {"series": "On α-AlF₃(01-12) at its fivefold site, one Al atom takes 3 of an anionic ligand in exchange for the surface's halide", "what_changes": "the ligand", "here": "C₂H₅"}, {"series": "On α-AlF₃(01-12) at its fivefold site, one Al atom takes one C₂H₅ after another", "what_changes": "their number", "here": 3}, {"series": "On fluorides and fluorinated surfaces, a metal atom takes as many C₂H₅ as its valence", "what_changes": "the surface", "here": "α-AlF₃(01-12) at its fivefold site"}], "method": {"slab": "The slab was cut from the crystal, at r²SCAN+rVV10's lattice, as a stoichiometric and nonpolar one whose ending the learned potential PET-MAD chose. Both its sides were relaxed in r²SCAN+rVV10 before its lowest atoms were held. For this record DFT relaxed all but the 56 held atoms of the slab's 192 (Al₄₈F₁₄₄), in a periodic cell of 13.87 by 13.87 Å at 88° (1.92 nm²) that is 30 Å high.", "dft": "Plane-wave PAW DFT in our DFT code, with a cutoff of 570 eV (around which the plane waves fade out), the Γ point alone, Gaussian smearing of 0.02 eV and a dipole correction. Each gas is one molecule in a box, at the same cutoff. Structures were converged on r²SCAN+rVV10's own forces, to 0.03 eV/Å unless a doubt says otherwise, by our optimiser, in which a learned potential only chooses the next point. Each energy is then a single point with a search for lower electronic states, magnetic ones included. The values in HSE06-D3(BJ), rev-vdW-DF2, RPBE and ωB97M-V are such single points on r²SCAN+rVV10's structures, and not those methods' own minima or saddles. RPBE has no dispersion term, so can put a state that dispersion binds, as it does a large adsorbed molecule, far too high.", "search": "Each changed surface was searched with the potential PET-MAD-S 1.6, learned from r²SCAN without spin, with D3(BJ) added, in 480 to 576 relaxations from random starts, short hot dynamics, ligands placed anew and hops of anions. Only forms in which every ligand is whole and bonded to the reacting atom, and no other metal atom has moved by over 1.6 Å, were counted. Those counts include a deeper search, from new starts and with more moves of anions, for the surface with 2 C₂H₅ on its Al atom and 2 F fewer, the surface with 3 C₂H₅ on its Al atom and 3 F fewer and the surface without its Al atom and 3 F. The vacancy was also searched without the limit on moves. More starts were then made from these states' forms and their relatives' (with other ligands, or more or fewer, on this slab or a like one), and most were first relaxed and ranked with a second learned potential. Such a start led DFT to the given form of [the surface with 3 C₂H₅ on its Al atom and 3 F fewer] and [the surface without its Al atom and 3 F, with its other metal atoms free to change sites]. This record's counts and times leave out that ranking, and the starts that weren't kept. Molecules' shapes and spins were searched with the learned potential OrbMol-v2. DFT relaxed the lowest one or few of each, and its own lowest is given. A lower form may exist.", "crystal": "The bulk crystal is AlF₃ in the space group R-3c, relaxed in r²SCAN+rVV10, with a 5×5×5 mesh of k-points."}, "known_errors": ["This sort missed our check against the temperatures at which chlorosilanes and TiCl₄ begin to etch fluoride powders, which tests only an order. Over 17 cases, the energy of an atom's whole removal from one flat face in r²SCAN+rVV10 put 28 of 38 like pairs (74%) in the measured order, where the mark was 75% and chance gives 50%. Those cases rest on seven slabs, and no other ligand or sort of surface was tested.", "A search with twice the effort and another seed led DFT to a form of one of the changed surfaces over 0.1 eV lower in 11 of 46 repeated cases (by up to 1.33 eV). Those repeats were made without any deeper search. On halides, slabs with 1.5 to 2.1 times the atoms changed 12 cases' energies by 0.076 eV on average (2.1% of their mean size), and by at most 0.22. VASP, on the same structures and where it found the same total moments, changed 26 cases' energies by 0.035 eV on average (1.3% of their mean size), and by at most 0.18. A finer k-mesh changed 24 cases' energies by 0.007 eV on average (0.2% of their mean size), and by at most 0.08.", "With two or more ligands on the atom, one search alone can miss a far lower form. ", "Molecules and crystals passed our check of the changes between like cases, against measured or tabulated enthalpies, which include the vibrations that these energies lack. r²SCAN+rVV10's mean errors, with their shares of the enthalpies' mean size, were 0.17 eV (5%) for 19 sublimations of halides, 0.10 eV (9%) for 13 gaseous dimers and adducts, 0.31 eV (33%) for 9 gas reactions that each exchange two to four F for Cl (half of it from InF₃ alone) and 0.33 eV (35%) for 4 reactions that form gaseous acetylacetonates. In the first two groups its values mostly lie above the enthalpies. On r²SCAN+rVV10's structures the four shares were 4, 8, 50 and 52% in HSE06-D3(BJ); 11, 10, 39 and 46% in rev-vdW-DF2; 43, 42, 41 and 53% in RPBE; 4, 5, 35 and 24% in ωB97M-V.", "Energies are electronic ones, extrapolated to no smearing, with no zero-point, thermal or entropy terms and no spin–orbit coupling. They hold for this slab and coverage, and the slab's size wasn't varied for this case.", "These are differences between minima. No barrier was calculated, nor any decomposition of the ligands, and each gas is the one written molecule, though some would condense or form larger ones."], "values": [{"quantity": "energy to take up the last ligand from its acid", "definition": "[the surface with 2 C₂H₅ on its Al atom and 2 F fewer] + C₂H₆ → [the surface with 3 C₂H₅ on its Al atom and 3 F fewer] + HF", "eV": {"r²SCAN+rVV10": 2.68, "HSE06-D3(BJ)": 2.49, "rev-vdW-DF2": 2.55, "RPBE": 2.89, "ωB97M-V": 2.59}, "agreement": "The 4 methods with dispersion agree on the sign, and span 0.19 eV, or 7% of r²SCAN+rVV10's value. RPBE, without dispersion, has the same sign as r²SCAN+rVV10."}, {"quantity": "energy for the atom to leave with its ligands", "definition": "[the surface with 3 C₂H₅ on its Al atom and 3 F fewer] → [the surface without its Al atom and 3 F] + Al(C₂H₅)₃", "eV": {"r²SCAN+rVV10": 2.57, "HSE06-D3(BJ)": 2.45, "rev-vdW-DF2": 2.22, "RPBE": 1.0, "ωB97M-V": 2.52}, "agreement": "The 4 methods with dispersion agree on the sign, and span 0.35 eV, or 14% of r²SCAN+rVV10's value. RPBE, without dispersion, has the same sign as r²SCAN+rVV10."}, {"quantity": "energy for the atom to leave as its plain halide", "definition": "[the starting surface] → [the surface without its Al atom and 3 F] + AlF₃", "eV": {"r²SCAN+rVV10": 5.7, "HSE06-D3(BJ)": 5.23, "rev-vdW-DF2": 4.76, "RPBE": 3.24, "ωB97M-V": 5.46}, "agreement": "The 4 methods with dispersion agree on the sign, and span 0.94 eV, or 16% of r²SCAN+rVV10's value. RPBE, without dispersion, has the same sign as r²SCAN+rVV10."}, {"quantity": "energy of the whole removal from this site", "definition": "[the starting surface] + 3 C₂H₆ → [the surface without its Al atom and 3 F] + Al(C₂H₅)₃ + 3 HF", "eV": {"r²SCAN+rVV10": 11.96, "HSE06-D3(BJ)": 11.1, "rev-vdW-DF2": 10.75, "RPBE": 9.23, "ωB97M-V": 11.54}, "agreement": "The 4 methods with dispersion agree on the sign, and span 1.21 eV, or 10% of r²SCAN+rVV10's value. RPBE, without dispersion, has the same sign as r²SCAN+rVV10."}, {"quantity": "energy of the vacancy's healing", "definition": "[the surface without its Al atom and 3 F] → [the surface without its Al atom and 3 F, with its other metal atoms free to change sites]", "eV": {"r²SCAN+rVV10": -0.71, "HSE06-D3(BJ)": -0.54, "rev-vdW-DF2": -0.72, "RPBE": -0.78, "ωB97M-V": -0.74}, "agreement": "The 4 methods with dispersion agree on the sign, and span 0.20 eV, or 28% of r²SCAN+rVV10's value. RPBE, without dispersion, has the same sign as r²SCAN+rVV10."}, {"quantity": "energy of the whole removal from the bulk crystal", "definition": "[one Al atom's share of the bulk crystal] + 3 C₂H₆ → Al(C₂H₅)₃ + 3 HF", "eV": {"r²SCAN+rVV10": 9.7, "HSE06-D3(BJ)": 9.01, "rev-vdW-DF2": 8.82, "RPBE": 7.81, "ωB97M-V": 9.33}, "agreement": "The 4 methods with dispersion agree on the sign, and span 0.88 eV, or 9% of r²SCAN+rVV10's value. RPBE, without dispersion, has the same sign as r²SCAN+rVV10."}, {"quantity": "dimerisation energy of the product", "definition": "2 Al(C₂H₅)₃ → (Al(C₂H₅)₃)₂", "eV": {"r²SCAN+rVV10": -1.1, "HSE06-D3(BJ)": -1.04, "rev-vdW-DF2": -0.87, "RPBE": -0.08, "ωB97M-V": -1.0}, "agreement": "The 4 methods with dispersion agree on the sign, and span 0.23 eV, or 21% of r²SCAN+rVV10's value. RPBE, without dispersion, has the same sign as r²SCAN+rVV10."}, {"quantity": "energy to take up the last ligand from another reagent", "definition": "[the surface with 2 C₂H₅ on its Al atom and 2 F fewer] + Zn(C₂H₅)₂ → [the surface with 3 C₂H₅ on its Al atom and 3 F fewer] + ZnF(C₂H₅)", "eV": {"r²SCAN+rVV10": 1.36, "HSE06-D3(BJ)": 1.27, "rev-vdW-DF2": 1.28, "RPBE": 1.61, "ωB97M-V": 1.33}, "agreement": "The 4 methods with dispersion agree on the sign, and span 0.09 eV, or 7% of r²SCAN+rVV10's value. RPBE, without dispersion, has the same sign as r²SCAN+rVV10."}, {"quantity": "energy of the whole removal from this site by that reagent", "definition": "[the starting surface] + 3 Zn(C₂H₅)₂ → [the surface without its Al atom and 3 F] + Al(C₂H₅)₃ + 3 ZnF(C₂H₅)", "eV": {"r²SCAN+rVV10": 8.01, "HSE06-D3(BJ)": 7.45, "rev-vdW-DF2": 6.95, "RPBE": 5.38, "ωB97M-V": 7.76}, "agreement": "The 4 methods with dispersion agree on the sign, and span 1.06 eV, or 13% of r²SCAN+rVV10's value. RPBE, without dispersion, has the same sign as r²SCAN+rVV10."}], "notes": ["In the search for the surface with 2 C₂H₅ on its Al atom and 2 F fewer, the learned potential met a form 1.94 eV below its own lowest, in which a ligand broke up or bonded to another atom than a metal's, and which DFT didn't calculate. That potential is unreliable where electrons pass to such a metal: it put a hydride on ZrF₄ 2.2 eV lower with its H moved to an F, which in r²SCAN+rVV10 is 2.7 eV higher.", "With 2 C₂H₅, a form with a ligand on a neighbouring atom may lie lower.", "With 2 C₂H₅, the Al atom has moved 5.1 Å from its site, and is already partly removed.", "In the search for the surface with 3 C₂H₅ on its Al atom and 3 F fewer, the learned potential met a form 0.68 eV below the given one, in which a ligand broke up or bonded to another atom than a metal's, and which DFT didn't calculate. That potential is unreliable where electrons pass to such a metal: it put a hydride on ZrF₄ 2.2 eV lower with its H moved to an F, which in r²SCAN+rVV10 is 2.7 eV higher.", "With 3 C₂H₅, the Al atom has moved 5.0 Å from its site, and is already partly removed.", "With 3 C₂H₅, a ligand is mainly bonded to a neighbouring Al atom.", "The energies of leaving and removal are to the vacancy at the atom's own site. Adding the energy of healing gives them once its neighbours have moved."], "states": {"about": "All of these are r²SCAN+rVV10's, unless a key names another method. An atom's number is its place in the cell, and a bonded neighbour is any atom within about 1.3 times the sum of the covalent radii. A slab's gap and edges are those of the whole thin slab at its k-points, surface states and underside included, so they aren't the material's own. Where a molecule has no bound empty level, its LUMO is a state of its box. The dipole is the whole cell's, and is positive where its positive end is on top. Numbers differ from state to state. Positions are those of the reacting atom, its ligands and their bonded neighbours, or of the atoms around a vacancy, with the vacuum along +z.", "each": [{"state": "the starting surface", "formula": "Al₄₈F₁₄₄", "bonded_neighbours_Å": {"Al16": "F102 1.73, F103 1.75, F101 1.76, F100 1.76, F104 1.76"}, "bonds_that_tie_it_to_the_surface_Å": {"Al16": [1.73, 1.75, 1.76, 1.76, 1.76]}, "bader_charges_e": {"Al16": 2.66}, "gap_eV": {"r²SCAN+rVV10": 6.76, "HSE06-D3(BJ)": 8.2}, "band_edges_from_the_vacuum_eV": {"r²SCAN+rVV10": {"highest_filled": -10.18, "lowest_empty": -3.42}, "HSE06-D3(BJ)": {"highest_filled": -11.37, "lowest_empty": -3.17}}, "dipole_e_Å": 0.0, "positions_Å": "Al16 10.92 3.88 14.53; F100 12.66 4.09 14.42; F101 10.80 5.52 15.13; F102 10.51 4.20 12.88; F103 9.29 3.56 15.10; F104 11.20 2.14 14.41"}, {"state": "the surface with 2 C₂H₅ on its Al atom and 2 F fewer", "formula": "Al₄₈C₄H₁₀F₁₄₂", "other_starts_relaxed_by_dft_lie_higher_by_eV": [0.01, 0.04, 0.07, 0.26], "bonded_neighbours_Å": {"Al16": "F101 1.82, F178 1.82, C198 1.94, C191 1.95"}, "bonds_that_tie_it_to_the_surface_Å": {"Al16": [1.82, 1.82]}, "ligands'_bonds_to_metal_atoms_Å": ["C₂H₅: C191–Al16 1.95", "C₂H₅: C198–Al16 1.94"], "rise_from_its_starting_place_Å": 3.13, "bader_charges_e": {"Al16": 2.46, "C191": -0.68, "C198": -0.7, "sum over the ligands": -1.51}, "gap_eV": {"r²SCAN+rVV10": 3.23, "HSE06-D3(BJ)": 4.08}, "dipole_e_Å": 0.78}, {"state": "the surface with 3 C₂H₅ on its Al atom and 3 F fewer", "formula": "Al₄₈C₆H₁₅F₁₄₁", "other_starts_relaxed_by_dft_lie_higher_by_eV": [0.37, 0.38, 0.4, 0.56, 0.61, 0.64, 1.37], "bonded_neighbours_Å": {"Al16": "F177 1.80, C190 1.94, C197 1.95, C204 2.38, H207 2.02"}, "bonds_that_tie_it_to_the_surface_Å": {"Al16": [1.8]}, "ligands'_bonds_to_metal_atoms_Å": ["C₂H₅: C190–Al16 1.94", "C₂H₅: C197–Al16 1.95", "C₂H₅: C204–Al16 2.38, C204–Al36 1.97"], "rise_from_its_starting_place_Å": 3.39, "bader_charges_e": {"Al16": 2.4, "C190": -0.73, "C197": -0.7, "C204": -0.77, "sum over the ligands": -2.21}, "gap_eV": {"r²SCAN+rVV10": 3.65, "HSE06-D3(BJ)": 4.5}, "band_edges_from_the_vacuum_eV": {"r²SCAN+rVV10": {"highest_filled": -6.3, "lowest_empty": -2.66}, "HSE06-D3(BJ)": {"highest_filled": -6.92, "lowest_empty": -2.43}}, "dipole_e_Å": 1.1, "positions_Å": "Al16 8.05 6.13 17.92; Al36 7.47 3.90 14.69; F177 8.12 7.10 16.41; C190 6.28 6.31 18.71; C191 5.74 5.07 19.43; H192 5.55 6.64 17.95; H193 6.33 7.15 19.42; H194 6.43 4.71 20.21; H195 5.57 4.24 18.74; H196 4.79 5.27 19.92; C197 9.74 6.10 18.88; C198 9.58 5.80 20.38; H199 10.20 7.09 18.75; H200 10.44 5.41 18.42; H201 9.21 4.79 20.55; H202 8.88 6.49 20.87; H203 10.53 5.88 20.92; C204 7.98 4.17 16.58; C205 8.11 3.01 17.56; H206 8.90 4.76 16.50; H207 7.07 4.76 16.80; H208 7.18 2.44 17.60; H209 8.33 3.33 18.58; H210 8.92 2.35 17.26"}, {"state": "C₂H₆", "formula": "C₂H₆", "bonded_neighbours_Å": {"H1": "C2 1.09"}, "bader_charges_e": {"H1": -0.02, "C2": 0.06}}, {"state": "HF", "formula": "HF", "bonded_neighbours_Å": {"H1": "F2 0.92"}, "bader_charges_e": {"H1": 0.72, "F2": -0.72}}, {"state": "the surface without its Al atom and 3 F", "formula": "Al₄₇F₁₄₁", "other_starts_relaxed_by_dft_lie_higher_by_eV": [0.11, 0.18, 0.31], "bonded_neighbours_Å": {"F100": "Al14 1.70", "F101": "Al17 1.64", "Al35": "F176 1.64, F146 1.74, F91 1.78, F103 1.85, F141 1.87", "Al15": "F174 1.64, F98 1.77, F97 1.80, F99 1.82, F137 1.84", "Al17": "F101 1.64, F60 1.76, F114 1.81, F64 1.83, F102 1.83", "Al44": "F179 1.64, F171 1.72, F166 1.77, F167 1.85, F172 1.88", "F99": "Al43 1.78, Al15 1.82", "Al43": "F170 1.73, F168 1.75, F172 1.76, F169 1.77, F99 1.78"}, "gap_eV": {"r²SCAN+rVV10": 6.02, "HSE06-D3(BJ)": 7.42}, "dipole_e_Å": 0.46, "positions_Å": "Al15 11.12 7.30 14.75; Al17 10.87 0.34 14.80; Al35 7.53 3.87 14.70; Al43 14.56 7.33 14.50; Al44 14.53 3.80 14.86; F99 12.89 7.02 15.03; F100 10.51 4.28 12.85; F101 11.01 1.89 15.33"}, {"state": "Al(C₂H₅)₃", "formula": "AlC₆H₁₅", "bonded_neighbours_Å": {"Al1": "C9 1.96, C2 1.96, C16 1.96"}, "bader_charges_e": {"Al1": 2.32, "C2": -0.7, "C9": -0.7, "C16": -0.7}, "homo_lumo_gap_eV": {"r²SCAN+rVV10": 5.06, "HSE06-D3(BJ)": 5.73}, "positions_Å": "Al1 8.29 8.97 9.26; C2 8.39 8.06 7.52; C3 7.40 6.91 7.30; H4 9.42 7.70 7.38; H5 8.27 8.81 6.73; H6 6.36 7.25 7.37; H7 7.52 6.13 8.06; H8 7.52 6.43 6.33; C9 7.08 8.30 10.65; C10 7.03 9.12 11.95; H11 7.35 7.26 10.87; H12 6.07 8.22 10.22; H13 6.70 10.14 11.77; H14 8.01 9.19 12.41; H15 6.35 8.68 12.69; C16 9.44 10.52 9.62; C17 10.29 11.02 8.45; H18 10.08 10.27 10.47; H19 8.81 11.34 10.00; H20 10.95 10.24 8.07; H21 10.92 11.87 8.72; H22 9.67 11.34 7.61"}, {"state": "AlF₃", "formula": "AlF₃", "bonded_neighbours_Å": {"Al1": "F4 1.63, F3 1.63, F2 1.63"}, "bader_charges_e": {"Al1": 2.6, "F4": -0.87}}, {"state": "the surface without its Al atom and 3 F, with its other metal atoms free to change sites", "formula": "Al₄₇F₁₄₁", "other_starts_relaxed_by_dft_lie_higher_by_eV": [0.34, 0.46, 0.76, 0.89], "bonded_neighbours_Å": {"Al44": "F101 1.77, F100 1.78, F99 1.81, F91 1.90, F102 1.93, F142 1.97", "F102": "Al17 1.89, Al44 1.93", "F99": "Al44 1.81, Al15 1.90", "F100": "Al44 1.78, Al14 1.80", "F101": "Al44 1.77, Al35 1.84", "Al35": "F177 1.63, F175 1.81, F104 1.82, F178 1.83, F101 1.84", "Al16": "F136 1.76, F149 1.78, F105 1.80, F178 1.82, F104 1.82, F103 1.83", "Al33": "F171 1.63, F148 1.77, F147 1.80, F172 1.81, F166 1.89"}, "gap_eV": {"r²SCAN+rVV10": 6.68, "HSE06-D3(BJ)": 8.1}, "dipole_e_Å": 0.27}, {"state": "(Al(C₂H₅)₃)₂", "formula": "Al₂C₁₂H₃₀", "other_starts_relaxed_by_dft_lie_higher_by_eV": [0.01], "bonded_neighbours_Å": {"Al1": "C9 1.97, C16 1.97, C2 2.12, C38 2.18", "Al23": "C31 1.97, C24 1.97, C38 2.12, C2 2.18"}, "bader_charges_e": {"Al1": 2.37, "Al23": 2.37, "C38": -0.84}}, {"state": "Zn(C₂H₅)₂", "formula": "ZnC₄H₁₀", "bonded_neighbours_Å": {"Zn1": "C2 1.93, C9 1.93"}, "bader_charges_e": {"Zn1": 0.78, "C9": -0.31}}, {"state": "ZnF(C₂H₅)", "formula": "ZnC₂H₅F", "bonded_neighbours_Å": {"Zn1": "F2 1.74, C3 1.90"}, "bader_charges_e": {"Zn1": 0.99, "F2": -0.72, "C3": -0.27}}]}, "run_times": ["r²SCAN+rVV10 relaxation in our DFT code, with the learned potential PET-MAD choosing the steps, 23 runs (188 to 210 atoms): 57 to 674 s each on 16 vCPUs (AMD EPYC, AMD EPYC 9755, Intel Xeon, Intel Xeon 6975P-C).", "r²SCAN+rVV10 single point in our DFT code, with a search for lower electronic states, 23 runs (188 to 210 atoms): 75 to 384 s each on 16 vCPUs (AMD EPYC, AMD EPYC 9755, Intel Xeon, Intel Xeon 6975P-C).", "search for low forms with the learned potential PET-MAD and D3(BJ), 8 runs (188 to 210 atoms): 2,536 to 7,490 s each on 16 vCPUs (AMD EPYC, AMD EPYC 9755).", "search for low forms with the learned potential PET-MAD and D3(BJ), 3 runs (188 to 192 atoms): 2,976 to 3,801 s each on 32 vCPUs (AMD EPYC).", "rev-vdW-DF2 single point in our DFT code, with a search for lower electronic states, 5 runs (188 to 210 atoms): 57 to 246 s each on 16 vCPUs (AMD EPYC, AMD EPYC 9755).", "RPBE single point in our DFT code, with a search for lower electronic states, 5 runs (188 to 210 atoms): 40 to 149 s each on 16 vCPUs (AMD EPYC, AMD EPYC 9755).", "HSE06-D3(BJ) single point in our DFT code, with a search for lower electronic states, 2 runs (188 to 192 atoms): 16 to 24 s each on one H200.", "ωB97M-V single point in our DFT code, with a search for lower electronic states, 2 runs (188 to 192 atoms): 45 to 52 s each on one H200.", "HSE06-D3(BJ) single point in our DFT code, with a search for lower electronic states, 3 runs (188 to 210 atoms): 24 to 29 s each on one H100.", "ωB97M-V single point in our DFT code, with a search for lower electronic states, 3 runs (188 to 210 atoms): 46 to 58 s each on one H100.", "search for a molecule's low forms with the learned potential OrbMol-v2, 7 runs (2 to 43 atoms): 11 to 380 s each on 8 vCPUs (AMD EPYC, Intel Xeon).", "r²SCAN+rVV10 relaxation of a molecule in our DFT code, with the learned potential OrbMol-v2 choosing the steps, 8 runs (2 to 44 atoms): 12 to 181 s each on 16 vCPUs (AMD EPYC, Intel Xeon).", "r²SCAN+rVV10 single point of a molecule in our DFT code, with a search for lower electronic states, 6 runs (2 to 22 atoms): 29 to 109 s each on 8 vCPUs (AMD EPYC).", "rev-vdW-DF2 single point of a molecule in our DFT code, with a search for lower electronic states, 6 runs (2 to 22 atoms): 18 to 58 s each on 8 vCPUs (AMD EPYC).", "RPBE single point of a molecule in our DFT code, with a search for lower electronic states, 6 runs (2 to 22 atoms): 9 to 29 s each on 8 vCPUs (AMD EPYC).", "HSE06-D3(BJ) single point of a molecule in our DFT code, with a search for lower electronic states, 3 runs (2 to 8 atoms): 19 to 24 s each on 8 vCPUs (AMD EPYC).", "ωB97M-V single point of a molecule in our DFT code, with a search for lower electronic states, 3 runs (2 to 8 atoms): 63 to 66 s each on 8 vCPUs (AMD EPYC).", "HSE06-D3(BJ) single point of a molecule in our DFT code, with a search for lower electronic states, 3 runs (9 to 22 atoms): 10 to 13 s each on one H200.", "ωB97M-V single point of a molecule in our DFT code, with a search for lower electronic states, 3 runs (9 to 22 atoms): 15 to 29 s each on one H200.", "r²SCAN+rVV10 single point of a molecule in our DFT code, with a search for lower electronic states, 2 runs (44 atoms): 118 to 167 s each on 16 vCPUs (AMD EPYC 9755, Intel Xeon).", "rev-vdW-DF2 single point of a molecule in our DFT code, with a search for lower electronic states (44 atoms): 42 s on 16 vCPUs (AMD EPYC).", "RPBE single point of a molecule in our DFT code, with a search for lower electronic states (44 atoms): 27 s on 16 vCPUs (Intel Xeon).", "HSE06-D3(BJ) single point of a molecule in our DFT code, with a search for lower electronic states (44 atoms): 202 s on 16 vCPUs (AMD EPYC 9755).", "ωB97M-V single point of a molecule in our DFT code, with a search for lower electronic states (44 atoms): 471 s on 16 vCPUs (AMD EPYC 9755).", "r²SCAN+rVV10 single point of the bulk crystal in our DFT code, with a search for lower electronic states (8 atoms): 4 s on 16 vCPUs (AMD EPYC).", "rev-vdW-DF2 single point of the bulk crystal in our DFT code, with a search for lower electronic states (8 atoms): 4 s on 16 vCPUs (AMD EPYC).", "RPBE single point of the bulk crystal in our DFT code, with a search for lower electronic states (8 atoms): 3 s on 16 vCPUs (AMD EPYC).", "HSE06-D3(BJ) single point of the bulk crystal in our DFT code, with a search for lower electronic states (8 atoms): 42 s on 16 vCPUs (AMD EPYC).", "ωB97M-V single point of the bulk crystal in our DFT code, with a search for lower electronic states (8 atoms): 23 s on one H200."]}